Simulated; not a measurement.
{"formula": "MnP", "space_group": "Pnma", "property": "surface energy and work function", "of": {"face": "(1 0 1)", "termination": "P, with P at 0.56 Å and 2 Mn at 0.75 Å beneath it as cut"}, "method": {"name": "r²SCAN on a slab", "program": "dft", "known_error": "In our r²SCAN tests on four faces of Fe and Ni, work functions were 0.25 to 1.0 eV too low, and Fe's mean surface energy matched measurement; other magnets' are untested."}, "notes": ["The slab was started in the crystal's magnetic order, and no other was tried at the face.", "The surface stress is rough: in our test on one face of a metal, it went from 0.8 to 1.9 N/m with the mesh and the thickness.", "The moments are sizes, for each element's outermost atoms, however deep those lie. Each is within a sphere whose radius is about 0.4 of its atom's shortest bond, so a change in that bond at the face changes the value by that alone.", "The cut breaks 23.7 Mn–P (2.34 to 2.39 Å) and 7.9 Mn–Mn (2.73 Å) bonds per nm², besides 15.8 P–P (2.66 Å) contacts, for the two new faces together.", "The slab is bare and stoichiometric. A learned potential (PET-OMat) chose its cut and starting positions, from which r²SCAN relaxed it. A reconstruction may have been missed, and no other thickness was tried.", "The remaining notes are on the crystal's structure and ground state.", "r²SCAN can give a metal moments that are too large, or that the real one lacks, and can choose the wrong order."], "caution": "The crystal's structure or ground state is in some doubt; see the notes after the results.", "values": {"surface_energy_J_per_m2": 1.19, "work_function_eV": 4.95, "tensile_surface_stress_averaged_over_directions_N_per_m": 0.5, "outer_atoms_move_out_from_slab_middle_A": {"P": 0.04}, "moment_within_spheres_of_topmost_atoms_μB": {"Mn": 3.13}, "their_moment_within_spheres_in_the_crystal_μB": {"Mn": 2.17}}, "structure": {"cell": {"a": 5.222, "b": 3.216, "c": 5.877}, "sites": [["Mn", "4c", 0.0037, 0.25, 0.1969], ["P", "4c", 0.1868, 0.25, 0.57]], "relaxed_in": "r²SCAN", "starting_structure": "a measured one from the Crystallography Open Database", "slab": {"atoms": 32, "thickness_A": 15.6, "surface_cell": {"a": 3.22, "b": 7.88, "gamma": 90.0}}}, "ground_state": {"method": "r²SCAN", "program": "dft", "energy_above_hull_meV_per_atom": 0, "magnetic_order": "antiferromagnetic"}, "notes_on_the_results": {"notes": ["The remaining notes are on the crystal's structure and ground state.", "In its magnetic order, a distortion shifts atoms by up to 0.02 Å, which is averaged out in the structure that is given."]}, "run_times": {"this_property": ["The learned potential PET-OMat, first guess at the structure, which DFT may not use (16 atoms): 17 s on 4 vCPUs (AMD EPYC).", "The learned potential PET-OMat, screening and relaxations of candidate slabs, 4 runs: from 49 s (at most 96 atoms, 1 face) to 2.5 min (at most 96 atoms, 13 faces) on 16 vCPUs, summing to 5.3 min.", "r²SCAN relaxation in a fixed cell, 4 runs (32 atoms, spin-polarised, cell with vacuum): from 41 s (48 k-points, 6 steps) to 3.5 min (48 k-points, 7 steps) on 16 vCPUs (AMD EPYC), summing to 8.1 min.", "r²SCAN single point, 7 runs (spin-polarised): from 26 s (16 atoms, 1,071 k-points) to 2.2 min (32 atoms, 119 k-points, cell with vacuum) on 16 vCPUs (AMD EPYC), summing to 7.6 min.", "Together these used 5.6 vCPU-hours.", "These runs were for 4 cuts of its faces together."]}}